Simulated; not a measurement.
{"formula": "K2NpSnS4", "space_group": "P2/m", "property": "Mössbauer parameters", "of": {"nucleus": "237Np"}, "method": {"name": "r²SCAN+rVV10", "program": "dft", "known_error": "In our tests its isomer shifts missed 6 measured ones by 6 mm/s on average, of a range of 92."}, "notes": ["The parameters are for atoms at rest. They are calculated with harder PAW data than usual. Velocities are for the γ ray of 59.54 keV. The coupling is eQVzz, for the ground level's tabulated quadrupole moment Q of +3886 mb (Stone, IAEA, INDC(NDS)-0833, 2021).", "The isomer shift is against NpAl₂, from the density at the nucleus by a straight line that is fitted to the measured shifts of 6 sites. So few sites, of which only one is in a metal, make the known error itself unsure. The one of Np(VI) was missed by 16 mm/s when it was left out of the fit. We haven't compared this nucleus's calculated couplings with measured ones.", "Spin–orbit coupling is left out, which can move the gradients at and beside Np and Sn. In our tests it moved some heavy elements' by next to nothing, and Bi's in Bi₂Se₃ by over half.", "The gradients are those of the magnetic state, whose order, uneven filling of the orbitals or slight distortion can give a site a gradient or an asymmetry that the structure's symmetry forbids.", "The remaining notes are on the crystal's structure and ground state.", "A partly filled 5f shell has several states in r²SCAN, and a calculation can end in one that is up to 0.1 eV per atom above the lowest, with another gap and another ranking of the magnetic orders.", "The ground state's moments on neptunium are the spins alone, without the orbital moments that spin–orbit coupling brings. The real moments on neptunium, and their order, may be quite different, or they may vanish.", "r²SCAN puts the filled 5f levels of neptunium too high and the empty ones too low, so the real gap may be much wider than r²SCAN's.", "r²SCAN+rVV10 can choose the wrong magnetic order, or give one to a crystal that really has none."], "structure": {"cell": {"a": 7.258, "b": 4.107, "c": 7.493, "beta": 107.78}, "sites": [["K", "1a", 0, 0, 0], ["K", "1e", 0.5, 0.5, 0], ["Np", "1f", 0, 0.5, 0.5], ["Sn", "1g", 0.5, 0, 0.5], ["S", "2m", 0.2217, 0, 0.7033], ["S", "2n", 0.2433, 0.5, 0.2955]], "relaxed_in": "r²SCAN+rVV10", "starting_structure": "a calculated one from the Alexandria database"}, "values": {"sites": {"Np": {"isomer_shift_mm_per_s": -1, "quadrupole_coupling_mm_per_s": null}}}, "ground_state": {"method": "r²SCAN+rVV10", "program": "dft", "energy_above_hull_meV_per_atom": 13, "magnetic_order": "antiferromagnetic"}, "notes_on_the_results": {"notes": ["At Np the calculation gives a quadrupole coupling eQVzz of +31.49 mm/s, from Vzz = +16.1 at 66° to its shortest bond (to S) and η = 0.54, with Vzz in 10²¹ V/m².", "No quadrupole coupling is given as a value, since the f shell may be partly filled, and this calculation can't be relied on for which of its orbitals are filled.", "No hyperfine field is given, since at Np it usually comes mostly from the 5f electrons' orbital moment, which needs spin–orbit coupling."]}, "run_times": {"this_property": ["r²SCAN+rVV10 single point with electric field gradients (16 atoms, 100 k-points, spin-polarised, 800 eV cutoff): 4.3 min on 16 vCPUs (Intel Xeon)."]}}